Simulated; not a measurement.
{"formula": "Ag(NO3)2", "space_group": "C2/c", "property": "magnetic ground state among collinear orders", "method": {"name": "r²SCAN+rVV10", "program": "dft", "known_error": "On insulators without a U in our tests, it told rightly whether a magnet has a net moment or is an antiferromagnet in 124 of 135, missed measured ordered moments by 0.4 μB on average, and gave an order to 9 of 22 that really have none. Its competing phases and elements may have used one too. Put on one zero, their energies agreed within 0.13 meV per atom in nine of ten, but about one magnetic run in fifty ended in another state."}, "notes": ["The moments are spins alone, and a site's is that within a sphere whose radius is about 0.4 of its atom's shortest bond.", "A label such as O1 counts that element's sites, in the structure's order.", "Without a U, the gap in r²SCAN+rVV10 of a compound with moments on an open d shell can be several times too narrow."], "caution": "Some of these results are doubtful; see the notes after them.", "structure": {"cell": {"a": 8.279, "b": 9.443, "c": 7.256, "beta": 120.66}, "sites": [["Ag", "4e", 0, 0.0916, 0.25], ["N", "8f", 0.2396, 0.3442, 0.2069], ["O", "8f", 0.1246, 0.0755, 0.6604], ["O", "8f", 0.1449, 0.3715, 0.0185], ["O", "8f", 0.2212, 0.237, 0.2975]], "relaxed_in": "r²SCAN+rVV10", "starting_structure": "a calculated one from the Alexandria database"}, "values": {"magnetic_order": "antiferromagnetic", "kind_of_order_is_decided_in_this_method": true, "net_moment_μB_per_formula_unit": 0.0, "site_moments_μB": {"Ag": [0.35, -0.35], "O1": [0.07, -0.07]}, "list_of_orders": [{"order": "the ground state's order (spins opposed in none of the Ag–Ag pairs at 3.98 Å, all at 4.93 Å and all at 6.31 Å)", "energy_meV_per_magnetic_atom": -31}, {"order": "spins opposed in half of the Ag–Ag pairs at 3.98 Å, half at 4.93 Å and all at 6.31 Å", "energy_meV_per_magnetic_atom": -30}, {"order": "spins opposed in all of the Ag–Ag pairs at 3.98 Å, none at 4.93 Å and all at 6.31 Å", "energy_meV_per_magnetic_atom": -16.3}, {"order": "spins opposed in none of the Ag–Ag pairs at 3.98 Å, half at 4.93 Å and half at 6.31 Å", "energy_meV_per_magnetic_atom": -5.8}, {"order": "no moments", "energy_meV_per_magnetic_atom": 0}]}, "ground_state": {"method": "r²SCAN+rVV10", "program": "dft", "energy_above_hull_meV_per_atom": 52}, "notes_on_the_results": {"notes": ["By their coarse meshes of k-points, the list's energies can be several meV off.", "The crystal's strongest bonds, judged by their lengths, formed layers before its relaxation, and now form a three-dimensional network.", "The crystal lies 52 meV per atom above another structure of this formula, one built by analogy with a form of PdN₂O₆, in space group P2_1/c.", "Spins are parallel out to 4.02 Å, and opposed in all of the Ag–Ag pairs at 4.89 Å and in all at 6.28 Å. The spins form alternating (100) layers, 3.6 Å apart.", "This is the lowest state found from 16 collinear starts. The list's distances and energies, per Ag, are from rougher runs with fewer k-points, on the structure relaxed from parallel spins. With the two compared states relaxed and with the full k-points, this state lies 41 meV per Ag below the state without moments. The list leaves out further states, from −5.2 up.", "By our own fit to the orders' energies, the couplings compete. So a non-collinear order, which this search leaves out, may be lower."]}}